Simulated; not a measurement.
{"material": "amorphous Sn₆₂In₃₈ oxide", "family": "amorphous oxide semiconductors", "design": {"base": "In", "second": "Sn", "second_percent": 62, "third": null, "third_percent": 0, "fourth": null, "fourth_percent": 0}, "nominal_atomic_percent": {"In": 13.52, "O": 64.41, "Sn": 22.06}, "method": "One cell of this glass, which learned potentials quenched from the melt and DFT then relaxed. One cell's values scatter about the glass's. Springs kept the hot anions from pairing. So fast a quench leaves more disorder than a real glass has, and the composition may really crystallise or unmix. VASP then calculated the cells in r²SCAN+rVV10 at one k-point, without spin. A cell counts as relaxed if no force is over 0.15 eV/Å. A learned potential proposes how the ions follow a strain or a field, and directions in which it slides are pinned. That can leave one cell's modulus a fifth too high. The moduli are Voigt's averages, an upper bound. Neighbours are counted within 1.32 times the cation's usual distance to its three nearest anions, and their means are over the cations. The mean bond length averages each kind of bond's median. The formation energy is from the elements' crystals and molecules, whose runs had their own cutoff and k-meshes, with no correction. The electrons' responses are plain r²SCAN's. ε∞ is from our DFT code, by perturbation theory on a 3×3×3 mesh, with the cells as VASP had relaxed them. The ions' part of κ is VASP's, with Born charges from a finite field at one k-point. The spectrum is VASP's, of independent electrons on a 3×3×3 mesh, with the empty bands raised by HSE06's shift. Tauc's line is fitted where α is 30,000 to 200,000 per cm, and no gap is given where it ends well below the cells' lowest transitions. The index is at 633 nm, from our DFT code's ε∞, with that spectrum's dispersion.", "check_against_measurements": {"summary": "Against measurements on dense films and bulk glasses of oxides and oxynitrides, this method's mean error, and its root-mean-square error in a change, were: density 1% low and 5% (45 cases); Young's modulus 18% low and 21% (29 cases); index 1% high and 3% (34 cases); dielectric constant κ 3% low and 37% (76 cases); Tauc gap 13% low and 23% (31 cases, and 1 with no value). Over amorphous materials of all sorts, they were 1% high and 2% for 50 bond lengths, and 1% high and 13% for 53 coordination numbers. No formation energy or thermal conductivity was compared. Those cases had ε∞ from VASP's finite field at one k-point, so the index and κ with our DFT code's ε∞ haven't been compared with measurements.", "properties": {"density": {"bar": "met", "least_change_taken_as_resolved": "12%"}, "Young's modulus": {"bar": "missed, with an error in a change of 21% (23% among films), against a bar of 11% and 64% for predicting no change", "least_change_taken_as_resolved": "26%"}, "refractive index": {"bar": "missed, with an error in a change of 4.1% among films, against a bar of 3.5% and 19% for predicting no change", "least_change_taken_as_resolved": "7%"}, "dielectric constant κ": {"bar": "missed, with an error in a change of 37% (45% among films), against a bar of 15% and 90% for predicting no change", "least_change_taken_as_resolved": "57%"}, "mean bond length": {"bar": "missed, with an error in a change of 2.7% among films, against a bar of 2% and 22% for predicting no change", "least_change_taken_as_resolved": "4%"}, "mean coordination number": {"bar": "missed, with an error in a change of 13% (15% among films), against a bar of 10% and 69% for predicting no change", "least_change_taken_as_resolved": "17%"}}}, "atoms_in_the_cell": {"In": 14, "O": 65, "Sn": 22}, "density_g_per_cm3": 6.736, "youngs_modulus_gpa": 123.268, "mean_coordination": 5.722, "mean_bond_length_angstrom": 2.102, "formation_energy_ev_per_atom": -1.763, "static_dielectric_constant": 16.26, "refractive_index": 2.169, "bulk_modulus_gpa": 111.15, "shear_modulus_gpa": 46.864, "electronic_dielectric_constant": 4.427, "hse06_gap_between_levels_at_gamma_ev": 2.011, "failures": [], "structure_from_the_learned_potential": {"cubic_cell_side_angstrom": 10.93, "positions_angstrom": {"In": [[7.953, 10.708, 10.76], [7.733, 8.399, 8.519], [6.882, 7.956, 5.293], [7.574, 5.199, 7.463], [0.471, 0.57, 0.2], [0.197, 6.212, 3.753], [7.7, 0.144, 5.862], [1.698, 8.972, 8.939], [3.262, 0.214, 1.909], [8.285, 7.156, 1.731], [1.229, 0.78, 4.673], [2.896, 5.959, 9.908], [9.763, 9.591, 3.054], [6.262, 2.226, 8.028]], "O": [[1.746, 6.967, 5.153], [4.513, 4.53, 9.864], [1.572, 10.002, 1.146], [1.356, 2.404, 0.108], [6.061, 9.832, 4.611], [8.598, 3.764, 5.947], [8.951, 6.648, 8.209], [2.574, 7.839, 10.631], [10.309, 1.977, 4.366], [3.675, 0.942, 10.908], [9.145, 5.577, 2.998], [5.038, 6.645, 5.869], [7.53, 2.816, 3.525], [5.988, 4.875, 3.778], [10.007, 4.23, 10.171], [3.812, 9.5, 8.698], [5.792, 0.875, 6.438], [10.92, 5.242, 5.785], [6.233, 0.986, 9.703], [6.195, 8.9, 7.13], [10.626, 10.896, 6.429], [5.301, 6.484, 0.861], [7.344, 3.863, 9.213], [4.304, 8.156, 3.219], [3.209, 10.444, 3.924], [10.025, 8.23, 1.617], [0.136, 6.073, 0.695], [1.991, 1.631, 2.841], [0.812, 10.899, 9.153], [7.778, 6.183, 5.643], [5.961, 3.95, 6.833], [9.72, 3.12, 1.552], [2.913, 4.597, 6.8], [8.318, 1.419, 7.392], [5.349, 0.716, 2.703], [0.739, 9.69, 4.363], [6.545, 9.235, 10.056], [9.454, 1.41, 10.112], [0.618, 8.066, 7.311], [2.393, 4.593, 0.401], [2.717, 0.763, 6.288], [7.714, 9.496, 1.657], [4.639, 9.69, 1.051], [3.613, 2.353, 8.627], [3.503, 5.329, 3.756], [7.629, 1.516, 1.171], [10.917, 8.144, 10.009], [8.116, 6.352, 10.786], [10.103, 0.303, 1.798], [8.474, 0.058, 3.95], [8.472, 9.13, 6.342], [0.343, 2.445, 7.551], [1.545, 2.916, 5.25], [8.984, 9.994, 9.056], [4.165, 3.129, 1.733], [1.601, 7.483, 2.703], [9.812, 7.874, 4.388], [0.939, 5.574, 8.793], [6.855, 3.967, 0.872], [6.129, 6.588, 8.65], [1.005, 4.378, 2.856], [3.557, 8.978, 6.021], [4.136, 2.898, 4.75], [2.954, 7.011, 8.073], [6.737, 7.536, 3.131]], "Sn": [[5.935, 9.584, 2.58], [4.904, 10.412, 10.089], [10.032, 0.657, 8.235], [4.378, 10.765, 5.57], [2.422, 2.591, 7.093], [7.922, 4.72, 4.289], [2.567, 8.497, 4.201], [10.151, 6.254, 9.775], [2.727, 3.426, 3.384], [1.442, 6.137, 6.935], [0.47, 4.09, 0.887], [8.482, 3.086, 10.816], [4.609, 4.699, 5.533], [10.52, 3.285, 5.866], [3.363, 2.917, 10.616], [6.039, 2.515, 2.151], [6.263, 5.426, 10.39], [4.594, 7.864, 7.479], [4.963, 6.337, 2.762], [9.071, 1.67, 2.82], [0.973, 8.033, 0.897], [10.445, 8.948, 5.962]]}}, "structure_relaxed_by_dft": {"cubic_cell_side_angstrom": 10.904, "positions_angstrom": {"In": [[7.938, 10.684, 10.749], [7.722, 8.377, 8.499], [6.868, 7.936, 5.25], [7.561, 5.179, 7.444], [0.472, 0.587, 0.211], [0.213, 6.175, 3.765], [7.677, 0.155, 5.861], [1.707, 8.975, 8.911], [3.253, 0.211, 1.905], [8.32, 7.111, 1.733], [1.215, 0.773, 4.66], [3.008, 5.996, 9.97], [9.729, 9.58, 3.056], [6.214, 2.234, 8.024]], "O": [[1.77, 6.926, 5.154], [4.53, 4.468, 9.806], [1.559, 9.989, 1.158], [1.348, 2.419, 0.072], [6.044, 9.802, 4.593], [8.576, 3.756, 5.952], [8.936, 6.629, 8.173], [2.584, 7.877, 10.618], [10.279, 1.988, 4.355], [3.666, 0.94, 10.878], [9.14, 5.536, 3.0], [5.028, 6.627, 5.834], [7.499, 2.795, 3.552], [5.971, 4.849, 3.719], [9.974, 4.223, 10.134], [3.818, 9.498, 8.65], [5.767, 0.874, 6.443], [10.903, 5.228, 5.804], [6.225, 0.99, 9.695], [6.19, 8.88, 7.103], [10.619, 10.873, 6.418], [5.091, 6.394, 0.781], [7.321, 3.85, 9.198], [4.292, 8.13, 3.207], [3.204, 10.421, 3.92], [9.999, 8.256, 1.586], [0.101, 6.074, 0.712], [1.962, 1.62, 2.82], [0.821, 10.892, 9.135], [7.752, 6.168, 5.62], [5.95, 3.94, 6.799], [9.703, 3.118, 1.548], [2.916, 4.574, 6.783], [8.298, 1.43, 7.386], [5.333, 0.722, 2.689], [0.738, 9.653, 4.354], [6.535, 9.205, 10.037], [9.432, 1.413, 10.098], [0.638, 8.047, 7.291], [2.395, 4.599, 0.406], [2.697, 0.75, 6.285], [7.705, 9.499, 1.671], [4.625, 9.652, 1.041], [3.617, 2.321, 8.6], [3.484, 5.312, 3.735], [7.591, 1.531, 1.176], [10.904, 8.123, 9.966], [8.077, 6.355, 10.753], [10.08, 0.312, 1.803], [8.446, 0.068, 3.952], [8.456, 9.111, 6.321], [0.337, 2.446, 7.556], [1.543, 2.911, 5.239], [8.968, 9.975, 9.036], [4.144, 3.125, 1.719], [1.592, 7.458, 2.697], [9.786, 7.84, 4.372], [0.963, 5.555, 8.802], [6.847, 3.994, 0.902], [6.1, 6.571, 8.624], [0.993, 4.36, 2.848], [3.542, 8.942, 6.015], [4.145, 2.871, 4.707], [2.978, 6.97, 8.087], [6.711, 7.482, 3.061]], "Sn": [[5.919, 9.576, 2.565], [4.896, 10.388, 10.063], [10.009, 0.666, 8.224], [4.357, 10.731, 5.575], [2.408, 2.576, 7.085], [7.896, 4.697, 4.282], [2.56, 8.467, 4.191], [10.146, 6.238, 9.731], [2.711, 3.409, 3.367], [1.464, 6.114, 6.948], [0.47, 4.096, 0.874], [8.456, 3.082, 10.799], [4.592, 4.679, 5.506], [10.495, 3.277, 5.866], [3.352, 2.911, 10.58], [6.012, 2.537, 2.176], [6.25, 5.408, 10.361], [4.599, 7.831, 7.457], [4.933, 6.317, 2.723], [9.043, 1.674, 2.814], [0.969, 8.029, 0.893], [10.423, 8.921, 5.949]]}}, "run_times": ["melt and quench on the learned potential PET-MAD-S 1.6, 3 runs (101 to 104 atoms): 3,300 to 8,078 s each on 16 vCPUs (AMD EPYC).", "melt and quench on the learned potential PET-MAD-S 1.6, 3 runs (101 to 104 atoms): 8,531 to 8,857 s each on 4 vCPUs (AMD EPYC).", "r²SCAN response to a field in our DFT code, 4 runs (101 to 104 atoms): 28 to 32 s each on one H100."]}